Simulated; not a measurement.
{"material": "amorphous SiO₂/largely crystalline HfO₂ with an oxide layer of 75% Sr and 25% Sc", "family": "dipole layers between amorphous silica and largely crystalline hafnia", "design": {"dopant": "Sc", "codopant": "Sr", "share": 75}, "added_cations_1e14_per_cm2": {"Sc": 1.81, "Sr": 5.44}, "method": "Learned potentials made this structure. NEP89 quenched the two films, and PET-MAD relaxed them, and then, with every mass set to 25 u, melted the middle of the stack at 5000 K, held it at 3200 K for 4.5 ps, cooled it to 1400 K in 9 ps and then to 100 K, and relaxed it. r²SCAN at 500 eV (PAW, Γ point, dipole correction) then relaxed it for up to 12 steps, towards 0.12 eV/Å. Atoms tagged 0 stayed where the potentials put them, and those tagged 2 moved as one body. The undoped stacks' and crystalline oxides' values were calculated beforehand in the DFT code, with the same PAW files. A threshold shift is the vacuum step of a blank, which is the same stack with a layer of HfO₂, less this stack's.", "check_against_measurements": "This method missed its check: for six elements, differences between mean shifts were 0.32 V off, where 0.25 was allowed and predicting no change gives 0.44. That supports a large change's direction, and not its size. The other quantities are unchecked. Measured with Sc alone, in other stacks: −0.05 V for a whole film of its oxide, with fixed charge taken out (Adachi et al., ECS Transactions 11(4), 157, 2007). Measured with Sr alone, in other stacks: the most negative of five caps of unknown dose (Kirsch et al., Applied Physics Letters, 2008), whose shifts were 0.25 to 0.6 V in size (Sivasubramani et al., VLSI Symposium 2007).", "limits": "There is no silicon channel, gate metal or fixed charge, and the layer was put at the interface by hand. The potentials have no explicit long-range electrostatics. PET-MAD's energies favour large dipoles more than r²SCAN's do, so it probably exaggerates differences between layers. The slab's free faces can set its gap. The melt's height is fixed by an assumed volume for each oxide, which the added thickness mostly repeats.", "note": "This is one small glass. Its step scatters from glass to glass by 0.6 to 1.2 V, depending on the layer, so only the mean of many is a prediction. A state's shares are as the DFT code divides it among the atoms, and another division would give other shares.", "zero_of_the_shifts": "The blank only adds HfO₂ to HfO₂, which should shift nothing, yet its vacuum step lies 0.26 ± 0.05 V from that of the stack with no layer, for an unknown cause. So the zero of these shifts is unsure by about that much, and those from the blank were mostly more negative than the measured ones.", "threshold_shift_of_all_cells_V": {"mean": -0.955, "standard_error": 0.077, "cells": 127, "mean_from_the_stack_with_no_layer": -0.691}, "r2SCAN": {"vacuum_step_hafnia_less_silica_eV": -0.586, "slab_gap_eV": 4.131, "highest_filled_state_shares": {"Si": 0.01, "O": 0.92, "Hf": 0.04, "Sr": 0.02, "Sc": 0.0}, "lowest_empty_state_shares": {"Si": 0.02, "O": 0.44, "Hf": 0.51, "Sr": 0.02, "Sc": 0.01}, "threshold_shift_V": -0.941, "largest_force_left_eV_per_angstrom": 0.086, "dopants": {"Sc": {"effective_coordination_number": 3.85, "oxygen_bond_angstrom": 1.979, "share_of_its_oxygens_on_Si": 0.5, "share_of_its_oxygens_on_Hf": 0.5}, "Sr": {"effective_coordination_number": 5.34, "oxygen_bond_angstrom": 2.529, "share_of_its_oxygens_on_Si": 0.6, "share_of_its_oxygens_on_Hf": 0.43}}, "Si_O_Si_bridges": 43, "oxygens_on_one_Si": 10, "O_O_bonds": 0}, "structure_from_the_learned_potentials": {"cell_angstrom": [10.5, 10.5, 29.0], "elements": "Si Si O O Si O Si O Si Si O O O O O O Si O O Si O O Si O O O O O Si O O O O Si O O Si Si O O Si O Si Si O O Si Si O O O O O O Si O O O O O O O Si O O Si O Si Si O O Si O O O Hf Hf O Hf Hf O Hf Hf O O O O O O Hf O O O O O O O O O Hf Hf O O O Hf Hf O O O Hf O O O O Hf O Hf O O Hf Hf O Hf Hf Hf Hf O O O O O Hf O Hf O O O O O Hf O O O Hf O Sr O O O O Sr Sr O O Sc Sr O Sc Sr O Sr", "tags": "10101111000111100010000110110000000110011110001110101001110001100001000111221222111212212211122122212112111212222121112212112121112222112121112211111111111111111", "positions_angstrom": [[1.388, 3.804, 11.775], [3.743, 7.962, 6.18], [10.078, 8.726, 11.066], [6.683, 7.696, 8.075], [1.346, 7.604, 14.983], [1.319, 8.04, 9.346], [5.467, 9.553, 12.12], [2.731, 5.648, 9.272], [7.82, 4.75, 7.233], [2.595, 2.684, 7.51], [5.491, 1.182, 6.347], [2.583, 2.701, 11.736], [4.168, 6.449, 12.031], [3.902, 9.401, 12.111], [5.963, 9.898, 10.534], [7.615, 5.301, 8.752], [2.109, 6.927, 8.49], [10.08, 1.79, 8.346], [6.319, 6.598, 10.523], [6.416, 6.373, 8.96], [4.412, 10.348, 8.309], [3.906, 3.559, 7.829], [4.159, 0.345, 6.772], [6.192, 0.088, 13.106], [6.146, 8.101, 12.628], [9.396, 4.462, 7.07], [5.17, 2.822, 12.526], [4.252, 1.349, 10.462], [6.806, 7.455, 6.464], [1.114, 6.364, 7.358], [6.284, 1.548, 8.843], [2.072, 2.208, 8.946], [2.573, 7.153, 5.328], [4.028, 4.717, 8.95], [5.128, 5.672, 8.297], [0.634, 3.823, 10.267], [10.182, 7.825, 9.58], [6.64, 1.864, 7.278], [7.368, 5.939, 6.208], [2.025, 5.09, 12.465], [10.015, 1.8, 12.443], [0.15, 3.33, 12.696], [10.494, 7.757, 12.379], [9.496, 8.738, 6.536], [3.752, 9.564, 5.88], [1.523, 3.654, 6.836], [4.177, 2.739, 11.304], [0.542, 2.328, 9.548], [4.462, 4.023, 10.335], [0.493, 5.216, 5.14], [8.572, 6.336, 16.69], [6.892, 3.44, 7.0], [8.443, 2.075, 12.61], [9.544, 8.254, 8.097], [1.056, 6.641, 5.766], [9.779, 6.381, 9.986], [9.427, 6.67, 12.79], [0.056, 1.431, 10.829], [3.296, 7.754, 7.745], [2.926, 1.389, 6.619], [8.011, 1.134, 6.88], [1.577, 7.483, 11.903], [2.691, 6.559, 12.62], [10.473, 7.84, 5.583], [5.292, 7.533, 5.848], [9.605, 1.288, 6.852], [10.063, 10.273, 6.47], [5.278, 0.475, 9.553], [0.107, 3.94, 6.132], [7.954, 8.522, 5.993], [10.096, 2.412, 5.744], [5.785, 6.607, 12.066], [1.788, 8.591, 16.177], [5.788, 0.834, 18.264], [1.916, 4.04, 22.043], [8.636, 0.538, 23.424], [7.228, 2.356, 18.656], [4.635, 7.544, 21.849], [3.389, 0.541, 23.434], [6.05, 2.29, 22.324], [3.558, 10.227, 17.871], [1.965, 8.995, 18.468], [4.735, 0.675, 16.28], [9.887, 4.043, 21.838], [3.342, 7.438, 18.289], [9.886, 0.542, 21.842], [4.685, 2.294, 23.801], [5.857, 9.422, 20.088], [4.635, 0.544, 21.846], [0.803, 5.791, 22.324], [0.419, 4.0, 17.99], [0.436, 7.512, 18.18], [0.599, 2.349, 20.076], [9.884, 7.542, 21.839], [1.916, 7.543, 22.044], [3.255, 9.228, 20.122], [9.934, 2.293, 23.798], [7.494, 9.292, 23.848], [7.493, 5.786, 23.853], [6.99, 9.609, 18.25], [6.05, 9.291, 22.326], [8.62, 2.285, 20.065], [5.406, 5.764, 20.12], [2.243, 2.291, 23.86], [9.773, 7.483, 19.8], [9.87, 0.538, 19.559], [3.294, 2.131, 19.742], [2.244, 9.291, 23.859], [0.6, 9.297, 20.154], [3.388, 7.541, 23.436], [7.165, 0.54, 22.033], [4.635, 4.048, 21.849], [1.915, 0.541, 22.046], [3.112, 4.27, 18.367], [0.803, 2.29, 22.328], [5.809, 2.152, 15.397], [7.043, 5.709, 17.809], [5.804, 3.898, 18.115], [9.935, 9.287, 23.799], [8.639, 7.537, 23.425], [9.723, 4.08, 19.693], [7.492, 2.288, 23.847], [4.333, 0.419, 19.724], [4.692, 7.654, 19.695], [0.802, 9.29, 22.327], [1.915, 2.613, 18.309], [7.166, 4.041, 22.034], [6.637, 5.561, 12.892], [0.67, 6.229, 15.434], [3.714, 10.228, 15.025], [7.162, 7.539, 22.04], [3.388, 4.04, 23.435], [9.934, 5.788, 23.796], [8.638, 4.038, 23.423], [0.44, 5.728, 20.276], [6.276, 7.618, 18.351], [4.685, 5.792, 23.81], [8.654, 9.15, 19.395], [2.242, 5.791, 23.855], [4.526, 3.927, 19.692], [8.369, 0.728, 18.06], [8.307, 3.942, 18.087], [4.687, 9.293, 23.805], [6.048, 5.788, 22.332], [5.909, 5.97, 16.164], [8.585, 4.933, 11.352], [0.869, 0.508, 18.132], [2.957, 2.089, 16.626], [6.207, 9.598, 16.4], [5.848, 2.355, 20.237], [1.89, 10.168, 11.445], [1.458, 0.409, 15.404], [8.509, 5.98, 19.46], [0.344, 0.745, 13.282], [10.414, 5.844, 17.148], [7.705, 7.02, 14.556], [2.744, 7.053, 14.19], [6.573, 1.887, 13.525], [4.379, 7.982, 16.063], [0.434, 8.458, 13.872], [4.391, 4.09, 16.059]]}, "structure_after_r2SCAN": {"cell_angstrom": [10.5, 10.5, 29.0], "elements": "Si Si O O Si O Si O Si Si O O O O O O Si O O Si O O Si O O O O O Si O O O O Si O O Si Si O O Si O Si Si O O Si Si O O O O O O Si O O O O O O O Si O O Si O Si Si O O Si O O O Hf Hf O Hf Hf O Hf Hf O O O O O O Hf O O O O O O O O O Hf Hf O O O Hf Hf O O O Hf O O O O Hf O Hf O O Hf Hf O Hf Hf Hf Hf O O O O O Hf O Hf O O O O O Hf O O O Hf O Sr O O O O Sr Sr O O Sc Sr O Sc Sr O Sr", "tags": "10101111000111100010000110110000000110011110001110101001110001100001000111221222111212212211122122212112111212222121112212112121112222112121112211111111111111111", "positions_angstrom": [[1.365, 3.774, 11.755], [3.743, 7.962, 6.18], [10.059, 8.735, 11.004], [6.683, 7.696, 8.075], [1.31, 7.63, 14.838], [1.317, 8.055, 9.313], [5.447, 9.52, 12.036], [2.728, 5.644, 9.267], [7.82, 4.75, 7.233], [2.595, 2.684, 7.51], [5.491, 1.182, 6.347], [2.54, 2.648, 11.705], [4.168, 6.388, 11.99], [3.893, 9.287, 11.934], [5.999, 9.863, 10.473], [7.615, 5.301, 8.752], [2.109, 6.927, 8.49], [10.08, 1.79, 8.346], [6.321, 6.61, 10.512], [6.416, 6.373, 8.96], [4.412, 10.348, 8.309], [3.906, 3.559, 7.829], [4.159, 0.345, 6.772], [6.113, 0.11, 13.001], [6.116, 8.088, 12.607], [9.396, 4.462, 7.07], [5.077, 2.867, 12.565], [4.285, 1.332, 10.487], [6.806, 7.455, 6.464], [1.114, 6.364, 7.358], [6.284, 1.548, 8.843], [2.072, 2.208, 8.946], [2.573, 7.153, 5.328], [4.028, 4.717, 8.95], [5.128, 5.672, 8.297], [0.616, 3.816, 10.252], [10.188, 7.82, 9.556], [6.64, 1.864, 7.278], [7.368, 5.939, 6.208], [2.036, 5.04, 12.44], [9.945, 1.815, 12.394], [0.127, 3.319, 12.683], [10.473, 7.727, 12.275], [9.496, 8.738, 6.536], [3.752, 9.564, 5.88], [1.523, 3.654, 6.836], [4.142, 2.726, 11.304], [0.545, 2.319, 9.545], [4.432, 4.001, 10.328], [0.493, 5.216, 5.14], [8.506, 6.413, 16.563], [6.892, 3.44, 7.0], [8.378, 2.154, 12.466], [9.544, 8.254, 8.097], [1.056, 6.641, 5.766], [9.806, 6.372, 9.975], [9.393, 6.678, 12.73], [0.049, 1.426, 10.819], [3.296, 7.754, 7.745], [2.926, 1.389, 6.619], [8.011, 1.134, 6.88], [1.542, 7.396, 11.793], [2.677, 6.525, 12.536], [10.473, 7.84, 5.583], [5.292, 7.533, 5.848], [9.605, 1.288, 6.852], [10.063, 10.273, 6.47], [5.284, 0.464, 9.548], [0.107, 3.94, 6.132], [7.954, 8.522, 5.993], [10.096, 2.412, 5.744], [5.777, 6.586, 12.047], [1.743, 8.614, 16.022], [5.726, 0.838, 18.026], [1.859, 4.05, 21.793], [8.578, 0.549, 23.175], [7.175, 2.365, 18.383], [4.577, 7.555, 21.6], [3.332, 0.551, 23.184], [5.993, 2.3, 22.074], [3.504, 10.213, 17.634], [1.906, 8.973, 18.266], [4.652, 0.674, 16.068], [9.829, 4.053, 21.589], [3.286, 7.43, 18.074], [9.828, 0.552, 21.593], [4.628, 2.304, 23.551], [5.801, 9.44, 19.845], [4.578, 0.555, 21.597], [0.745, 5.801, 22.075], [0.354, 3.99, 17.752], [0.369, 7.511, 17.954], [0.552, 2.362, 19.839], [9.826, 7.552, 21.59], [1.858, 7.553, 21.795], [3.196, 9.239, 19.899], [9.876, 2.304, 23.549], [7.436, 9.302, 23.599], [7.435, 5.797, 23.604], [6.932, 9.624, 18.011], [5.992, 9.301, 22.077], [8.567, 2.287, 19.793], [5.378, 5.77, 19.848], [2.185, 2.301, 23.61], [9.695, 7.49, 19.566], [9.81, 0.545, 19.308], [3.256, 2.142, 19.506], [2.186, 9.302, 23.609], [0.532, 9.3, 19.913], [3.33, 7.551, 23.186], [7.107, 0.551, 21.783], [4.578, 4.059, 21.599], [1.858, 0.551, 21.796], [3.048, 4.296, 18.156], [0.745, 2.301, 22.078], [5.818, 2.152, 15.295], [6.961, 5.719, 17.632], [5.74, 3.902, 17.868], [9.877, 9.297, 23.549], [8.581, 7.548, 23.176], [9.659, 4.091, 19.459], [7.434, 2.299, 23.598], [4.278, 0.424, 19.493], [4.643, 7.664, 19.461], [0.744, 9.3, 22.078], [1.868, 2.651, 18.108], [7.108, 4.051, 21.784], [6.642, 5.543, 12.854], [0.586, 6.27, 15.236], [3.607, 10.281, 14.783], [7.104, 7.549, 21.791], [3.33, 4.051, 23.186], [9.876, 5.798, 23.546], [8.581, 4.048, 23.174], [0.387, 5.735, 20.016], [6.213, 7.646, 18.121], [4.627, 5.802, 23.561], [8.594, 9.165, 19.147], [2.184, 5.802, 23.606], [4.48, 3.928, 19.454], [8.317, 0.733, 17.796], [8.25, 3.972, 17.837], [4.629, 9.304, 23.555], [5.99, 5.799, 22.082], [5.866, 5.99, 15.969], [8.588, 4.904, 11.345], [0.814, 0.519, 17.902], [2.937, 2.103, 16.427], [6.149, 9.6, 16.158], [5.81, 2.368, 19.983], [1.847, 10.154, 11.572], [1.365, 0.447, 15.353], [8.438, 5.97, 19.278], [0.184, 0.74, 13.279], [10.336, 5.836, 16.948], [7.686, 7.108, 14.464], [2.718, 7.06, 14.087], [6.546, 1.901, 13.446], [4.34, 7.989, 15.869], [0.45, 8.501, 13.706], [4.368, 4.096, 15.806]]}, "run_times": ["melt and quench of 2 cells with the learned potential PET-MAD, 64 runs (161 atoms): 1,983 to 5,101 s each on 4 vCPUs (AMD EPYC, Intel Xeon).", "r²SCAN relaxation, 127 runs (161 atoms): 94 to 748 s each on 16 vCPUs (AMD EPYC, Intel Xeon).", "HSE06 single point, 4 runs (161 atoms): 388 to 964 s each on 16 vCPUs (AMD EPYC, Intel Xeon)."]}